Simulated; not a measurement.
{"formula": "BaSr2As2", "space_group": "P-3m1", "property": "point defect", "of": {"defect": "interstitial Sr"}, "method": {"name": "DD-RSH-CAM supercell at one k-point, with the atoms held where r²SCAN+rVV10 left them after a search in PBEsol, and corrected for its size", "program": "VASP 6.6.1, with our DFT code for the band gap and the permittivities, and pydefect 0.10.1 for the correction"}, "notes": ["Charges from +2 to 0 were calculated, in a supercell of 50 atoms whose images lie 11.9 Å apart. There, at one mean-value k-point, away from Γ, VASP relaxed six defect structures with PBEsol, and then, with r²SCAN+rVV10, the best at each charge that the defect held. A relaxation stops, often at its first step in the second functional, once it is predicted to gain under 4 meV more in the first or 8 meV in the second, and that gain is counted. One that runs out of steps may have up to 50 meV left. The size correction (after Kumagai and Oba) uses a static permittivity of 13.6 to 15.8 by axis.", "Only its likeliest places were calculated, so a lower one may have been missed. Only the nearest neighbours are listed, so longer bonds may be left out.", "A shallow level's depth isn't the hybrid's own, since the model takes its mass and permittivity from the study in r²SCAN.", "The remaining notes are on the crystal's structure and ground state.", "The gap in r²SCAN+rVV10 is typically 20 to 30% too narrow, by our tests."], "caution": "Some of these results are doubtful; see the notes after them.", "structure": {"cell": {"a": 5.116, "c": 7.905}, "sites": [["Ba", "1a", 0, 0, 0], ["Sr", "2d", "1/3", "2/3", 0.3496], ["As", "2d", "1/3", "2/3", 0.7591]], "relaxed_in": "r²SCAN+rVV10", "starting_structure": "a calculated one from the Alexandria database"}, "values": {"host_band_gap_eV": 2.32, "stable_charges": [2, 1, 0], "further_charges_may_be_stable": true, "transition_levels": [{"charges": "+2/+1", "above_valence_band_eV": 2.14, "below_conduction_band_eV": 0.18, "kind": "shallow donor"}, {"charges": "+1/0", "above_valence_band_eV": 2.28, "below_conduction_band_eV": 0.04, "kind": "shallow donor"}]}, "ground_state": {"method": "r²SCAN+rVV10", "program": "our DFT code", "energy_above_hull_meV_per_atom": 2, "magnetic_order": "none"}, "notes_on_the_results": {"notes": ["VASP then ran DD-RSH-CAM on two of the defect's structures and on the perfect cell, with the atoms held. Those are the states that were stable in r²SCAN or might become so, and the hybrid hasn't tested any other charge. The valence-band top is the perfect cell's highest level, moved by r²SCAN's step from its k-point to the true top, and the gap of 2.3 eV is DD-RSH-CAM's by our DFT code. DD-RSH-CAM's share of exact exchange falls from 100% at short range to 15% at long range, which is the inverse of the crystal's electronic permittivity, and is half way between at 0.4 Å.", "As the Fermi level rises through the gap, the defect's charge goes from +2 to +1, then 0. (+2/+1) is shallow: no deeper state of its electron was found, and a hydrogen-like model with a calculated band mass of 0.67 free-electron masses binds it by roughly 0.18 eV. (+1/0) is shallow: no deeper state of its electron was found, and a hydrogen-like model with a calculated band mass of 0.67 free-electron masses binds it by roughly 0.044 eV. No negative state was found to be stable in the gap.", "Counting from the valence-band top, the study from r²SCAN+rVV10's energies, in HSE06's gap of 2.0 eV, has (+2/+1) shallow, about 0.18 eV from the conduction-band bottom by a hydrogen-like model; (+1/0) shallow, about 0.044 eV from the conduction-band bottom by a hydrogen-like model.", "At a charge of +2, it has 6 As at 3.33 to 3.43 Å, 6 Sr at 3.43 to 3.48 Å and 2 Ba at 3.98 to 4.02 Å.", "In DD-RSH-CAM some of the charge is in a band at a charge of +1, so that state is left out.", "No run was made at a negative charge, since the search stops where PBEsol shows no level of the defect's own for more electrons, so such a state isn't ruled out.", "These further numbers aren't settled. A state at a charge of +1 isn't counted, since some of the charge is in a band. If it is counted, then by DD-RSH-CAM's own states, at +2 and +1, (+2/+1) lies 0.34 eV below the conduction-band bottom. The energy of so spread an electron depends on the cell. At its one k-point, the perfect crystal's lowest empty level lies 0.25 eV above the conduction-band bottom, and the electron gains up to 0.23 eV by exchange with itself."], "on_the_method": {"known_error": "This sort of defect wasn't checked systematically, but donors' levels deeper than 0.1 eV were 0.4 eV from measured ones on average, and anion vacancies' 0.2 eV."}}, "run_times": {"this_property": ["Our DFT code, r²SCAN DFPT permittivity and Born charges with their ground state (5 atoms, 108 k-points, further k-points of its own for the field's response): 32 s on 4 vCPUs (AMD EPYC).", "Our DFT code, RPA@r²SCAN dielectric matrix at one q-point with its ground state (5 atoms, 4 k-points, 748 empty bands, 150 eV screening cutoff): 11 s on 16 vCPUs (AMD EPYC).", "Our DFT code, DD-RSH-CAM single point (5 atoms, 75 k-points): 22 s on 16 vCPUs (AMD EPYC).", "Our DFT code, DD-RSH-CAM's screened stand-in single point with band energies (5 atoms, 75 k-points, bands at 3 k-points): 39 s on 16 vCPUs (AMD EPYC).", "Our DFT code, r²SCAN single point, 2 runs (5 atoms): 7 s (75 k-points) and 9 s (288 k-points) on 4 vCPUs (AMD EPYC).", "Our DFT code, r²SCAN single point with band energies, 4 runs (5 atoms, 75 k-points): from 8 s (bands at 21 k-points) to 12 s (bands at 61 k-points) on 4 vCPUs (AMD EPYC), summing to 38 s.", "Our DFT code, HSE06 single point with band energies (5 atoms, 75 k-points, bands at 3 k-points): 32 s on 16 vCPUs (AMD EPYC).", "Our DFT code, r²SCAN single point with band energies (5 atoms, 144 k-points, bands at 4 k-points): 6 s on 4 vCPUs (AMD EPYC).", "Our DFT code, r²SCAN DFPT Γ-point phonons, permittivity and Born charges with their ground state (5 atoms, 108 k-points, further k-points of its own for the field's response): 24 s on 16 vCPUs (AMD EPYC).", "pydefect, finite-size charge corrections, 7 runs: 2 to 3 s each on 4 vCPUs, summing to 19 s.", "Its runs, timed or not, include those on the perfect crystal, and the semilocal search for the defect's structures."]}}